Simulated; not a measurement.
{"formula": "Zr5Hg3", "space_group": "P4/mmm", "property": "electric field gradients and quadrupole couplings", "method": {"name": "r²SCAN", "program": "dft", "known_error": "In our tests on 74 crystals, none a known magnet or with a U, 83 quadrupole couplings lay typically 10% from the measured ones, but small ones can be far off, and in four salts with nearly degenerate d orbitals Fe's Mössbauer splittings were mostly 1.6 to 3 times too large."}, "notes": ["The gradients are for atoms at rest. Vzz is the tensor's principal value of largest size. A coupling is the size of eQVzz/h, for the isotope's tabulated quadrupole moment Q (Stone, IAEA, INDC(NDS)-0833, 2021). A site's number counts its element's sites in the structure's order. The gradients are calculated with harder PAW data than usual, which can change the gradients at elements other than Hg by about a tenth.", "Spin–orbit coupling is left out, which can move the gradients at and beside Hg. In our tests it moved some heavy elements' by next to nothing, and Bi's in Bi₂Se₃ by over half."], "caution": "Some of these results are doubtful; see the notes after them.", "structure": {"cell": {"a": 3.185, "c": 17.297}, "sites": [["Zr", "1a", 0, 0, 0], ["Zr", "2g", 0, 0, 0.2457], ["Zr", "2h", 0.5, 0.5, 0.3751], ["Hg", "1b", 0, 0, 0.5], ["Hg", "2h", 0.5, 0.5, 0.1208]], "relaxed_in": "r²SCAN", "starting_structure": "a calculated one from the Alexandria database"}, "values": {"sites": {"Zr1": {"Vzz_1e21_V_per_m2": 5.93, "asymmetry": 0.0, "isotope": "91Zr", "quadrupole_coupling_size_MHz": 25.2, "highest_NQR_line_MHz": 7.57}, "Zr2": {"Vzz_1e21_V_per_m2": -0.27, "asymmetry": 0.0, "isotope": "91Zr", "quadrupole_coupling_size_MHz": 1.16, "highest_NQR_line_MHz": 0.348}, "Zr3": {"Vzz_1e21_V_per_m2": 0.18, "asymmetry": 0.0, "isotope": "91Zr", "quadrupole_coupling_size_MHz": 0.777, "highest_NQR_line_MHz": 0.233}}}, "ground_state": {"method": "r²SCAN", "program": "dft", "energy_above_hull_meV_per_atom": 20, "magnetic_order": "ferromagnetic", "kind_of_order_is_decided_in_this_method": false}, "notes_on_the_results": {"notes": ["The run for the nuclei lost most of the crystal's weak moments, so its values aren't those of the magnetic state.", "At Zr1, Zr2 and Zr3, a coarser mesh of k-points may change the gradient by up to a quarter, or by 0.04 × 10²¹ V/m² where it is small.", "The remaining notes are on the crystal's structure and ground state.", "The magnetic order is undecided, since the lowest states are too close to rank with confidence. DFT often gives a metal weak moments that the real one lacks, so this one's may not be real.", "The moments vanish in a run with spin–orbit coupling, so the magnetic order that is given may exist only without it."]}, "run_times": {"this_property": ["r²SCAN single point with electric field gradients, 2 runs (8 atoms, spin-polarised, 800 eV cutoff): 60 s (1,176 k-points) and 2.2 min (2,352 k-points) on 16 vCPUs (AMD EPYC)."]}}